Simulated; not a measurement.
{"formula": "CsLiPuSe3", "space_group": "Cmcm", "property": "effective masses", "method": {"name": "r²SCAN+rVV10 without spin–orbit coupling or phonons, as the bare bands' conductivity masses, averaged over each edge's carriers at 300 K", "program": "The DFT code and BoltzTraP2 26.3.1", "known_error": "We have no test on magnets or on bands as narrow as its electrons', whose masses depend strongly on the functional, and whose real carriers often hop as small polarons."}, "notes": ["A carrier's mass is the harmonic mean over directions.", "The distance to the next band is the least at one k-point, among the states within 0.1 eV of the edge.", "The moments are held in their order, which a real crystal may have lost at 300 K. Another order, even of nearly the same energy, can halve or double a heavy mass.", "Values are capped at 50 mₑ. A heavier mass is only rough, and the interpolation's noise can make it far too light.", "In reality an actinide's 5f bands are much changed by spin–orbit coupling and by correlation, which are left out, so the figures for any edge that is made of them are only a rough guide.", "The remaining notes are on the crystal's structure and ground state.", "A partly filled 5f shell has several states in r²SCAN, and a calculation can end in one that is up to 0.1 eV per atom above the lowest, with another gap and another ranking of the magnetic orders.", "r²SCAN puts the filled 5f levels of plutonium too high and the empty ones too low, so the real gap may be much wider than r²SCAN's.", "The ground state's band edges weren't searched for again with spin–orbit coupling, so its gap with that may be too wide. The ground state's two gaps alone don't show whether spin–orbit coupling has inverted the bands.", "r²SCAN+rVV10 can choose the wrong magnetic order, or give one to a crystal that really has none."], "caution": "Some of these results are doubtful; see the notes after them.", "values": {"electron_mass_mₑ": 6.3, "electron_masses_by_direction_mₑ": {"along c": 2.9, "along a": 8.1, "along b": "over 50"}, "electron_density_of_states_mass_mₑ": 9.9, "effective_density_of_conduction_states_at_300_K_per_cm3": 7.8e+20, "distance_to_the_next_conduction_band_of_its_spin_eV": 0.0, "hole_mass_mₑ": 1.7, "hole_masses_by_direction_mₑ": {"along c": 0.93, "along a": 1.4, "along b": "over 50"}, "hole_density_of_states_mass_mₑ": 3.8, "effective_density_of_valence_states_at_300_K_per_cm3": 1.9e+20, "distance_to_the_next_valence_band_of_its_spin_eV": 0.0}, "structure": {"cell": {"a": 4.259, "b": 15.264, "c": 10.925}, "sites": [["Cs", "4c", 0, 0.2594, 0.25], ["Li", "4c", 0, 0.5398, 0.25], ["Pu", "4a", 0, 0, 0], ["Se", "4c", 0, 0.9504, 0.25], ["Se", "8f", 0, 0.3825, 0.5468]], "relaxed_in": "r²SCAN+rVV10", "starting_structure": "a calculated one from the Open Quantum Materials Database"}, "ground_state": {"method": "r²SCAN+rVV10", "program": "dft", "energy_above_hull_meV_per_atom": 0, "magnetic_order": "antiferromagnetic", "kind_of_order_is_decided_in_this_method": false}, "notes_on_the_results": {"notes": ["Electrons: 2.86 mₑ along c, 8.08 along a and over 2600 along b, with a harmonic mean of 6.34. Their density-of-states mass, with all bands and valleys, is 9.90 mₑ. At the edge's own wavevector, the next band of its spin lies 0.01 eV higher. Among the states within 0.1 eV of the edge, that vertical distance falls to zero.", "Holes: 0.93 mₑ along c, 1.36 along a and over 640 along b, with a harmonic mean of 1.66. Their density-of-states mass, with all bands and valleys, is 3.82 mₑ. At the edge's own wavevector, the next band of its spin lies 0.04 eV lower. Among the states within 0.1 eV of the edge, that vertical distance falls to zero.", "The gap of these bands, 0.43 eV, is well under HSE06's, 1.07, so their edges may be other states than the real ones, or have other shapes.", "The magnetic cell is twice as large as the crystal's primitive cell. That folds the bands, so the next band can be the same one, brought from another wavevector.", "The remaining notes are on the crystal's structure and ground state.", "The ground state's moments on plutonium are the spins alone, without the orbital moments that spin–orbit coupling brings. The real moments on plutonium, and their order, may be quite different, or they may vanish.", "The magnetic order is undecided, since the lowest states are too close to rank with confidence."]}, "run_times": {"this_property": ["r²SCAN+rVV10 single point with band energies, 6 runs (24 atoms, 60 k-points, spin-polarised): from 3.9 min (bands at 24 k-points) to 15 min (bands at 320 k-points) on 16 vCPUs (Intel Xeon), summing to 55 min.", "BoltzTraP2, band interpolation and Boltzmann transport (24 atoms, 22 bands, 511 irreducible k-points): 11 s on 4 vCPUs (AMD EPYC).", "Together these used 15 vCPU-hours."]}}